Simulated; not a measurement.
{"formula": "Cu6RhF12", "space_group": "R-3", "property": "band gap", "method": {"name": "HSE06, without phonons or spin–orbit coupling", "program": "dft", "known_error": "In our tests HSE06 and r²SCAN disagreed on which magnets are half-metals, as on Co₂MnSi and Co₂FeSi, and we have no test of one spin's gap against measurement."}, "notes": ["HSE06 exaggerates a metal's splitting of the spins, and can make a half-metal of one that really has no such gap, or no moments.", "The calculation keeps the crystal's symmetry, so it could miss a gap that needs orbitals or charges to order, or atoms to pair.", "The remaining notes are on the crystal's structure and ground state.", "Without a U, r²SCAN can turn an insulating oxide or halide with moments into a metal.", "r²SCAN can give a metal moments that are too large, or that the real one lacks, and can choose the wrong order."], "structure": {"cell": {"a": 9.145, "c": 9.24}, "sites": [["Cu", "18f", 0.0269, 0.2512, 0.6561], ["Rh", "3a", 0, 0, 0], ["F", "18f", 0.006, 0.8203, 0.1189], ["F", "18f", 0.0092, 0.2042, 0.3737]], "relaxed_in": "r²SCAN", "starting_structure": "a calculated one from the Alexandria database"}, "values": {"band_gap_eV": 0.0, "gap_of_one_spin_eV": 4.16, "sizes_of_the_largest_moments_within_atomic_spheres_μB": {"Cu": 0.44}}, "ground_state": {"method": "r²SCAN", "program": "dft", "energy_above_hull_meV_per_atom": 117, "band_gap_eV": 0.0, "magnetic_order": "ferromagnetic"}, "notes_on_the_results": {"notes": ["It is a half-metal in HSE06: the majority spin has a gap of 4.16 eV, with the Fermi level about 2.8 eV above the gap's lower edge.", "In r²SCAN it is a half-metal too."]}, "run_times": {"this_property": ["HSE06 single point with band energies, 2 runs (19 atoms, 81 k-points, bands at 7 k-points, spin-polarised): 2.0 min each on 16 vCPUs (AMD EPYC).", "PBEsol+U single point, 2 runs (19 atoms, 3×3×3 k-mesh, spin-polarised): 9 to 11 s each on 4 vCPUs (AMD EPYC).", "PBEsol+U search for the lowest filling of the orbitals (19 atoms, 3×3×3 k-mesh, spin-polarised, light settings): 23 s on 4 vCPUs (AMD EPYC).", "Together these used 67 vCPU-minutes."]}}